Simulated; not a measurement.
{"formula": "SrV(BO3)2", "space_group": "P-1", "property": "surface energy and band edges", "of": {"face": "(1 0 0)", "termination": "half a plane of O, with B at 1.19 Å, O at 1.42 Å, half a plane of O at 2.12 Å and SrV at 2.98 Å beneath it as cut"}, "method": {"name": "r²SCAN+U (U = 1 eV on V) on a slab, with HSE06 for the band edges that are marked so", "program": "dft", "known_error": "Magnets with a gap are untested, and on ten faces of other crystals ionisation energies were on average 0.8 eV too low in r²SCAN and 0.4 eV off in HSE06, and up to 1.7 and 1.1 too low. No slab in those tests had a U."}, "notes": ["The slab was started in the crystal's magnetic order, and no other was tried at the face.", "The band edges are the crystal's own, and leave out the face's states in the gap.", "The moments are sizes, for each element's outermost atoms, however deep those lie. Each is within a sphere whose radius is about 0.4 of its atom's shortest bond, so a change in that bond at the face changes the value by that alone.", "The cut isn't flat, but goes round some atoms.", "The cut breaks 13.7 Sr–O (2.55 Å) and 6.9 V–O (1.94 Å) bonds per nm², for the two new faces together.", "The slab is bare and stoichiometric. A learned potential (PET-OMat) chose its cut and starting positions, from which r²SCAN+U relaxed it, with its middle held. A reconstruction may have been missed.", "The remaining notes are on the crystal's structure and ground state.", "r²SCAN+U can choose the wrong magnetic order, or give one to a crystal that really has none.", "A U can give moments to a compound with one d electron that really has none, as it does the metal SrVO₃, and VO₂, whose ions really pair."], "caution": "Some of these results are doubtful; see the notes after them.", "structure": {"cell": {"a": 4.848, "b": 4.849, "c": 6.019, "alpha": 90, "beta": 112.95, "gamma": 118.79}, "sites": [["Sr", "1a", 0, 0, 0], ["V", "1g", 0, 0.5, 0.5], ["B", "2i", 0.4682, 0.2296, 0.6992], ["O", "2i", 0.218, 0.5242, 0.2837], ["O", "2i", 0.2242, 0.3028, 0.6992], ["O", "2i", 0.408, 0.9274, 0.7133]], "relaxed_in": "r²SCAN+U (U = 1 eV on V)", "starting_structure": "a calculated one from the Alexandria database", "slab": {"atoms": 60, "thickness_A": 22.8, "surface_cell": {"a": 4.85, "b": 6.02, "gamma": 90.0}}}, "values": {"surface_energy_J_per_m2": 0.73, "ionisation_energy_eV": 6.07, "electron_affinity_eV": 4.8, "ionisation_energy_hse06_eV": 7.22, "electron_affinity_hse06_eV": 4.29, "gap_at_face_eV": 1.06, "empty_surface_states_below_conduction_bottom_eV": 0.21, "tensile_surface_stress_averaged_over_directions_N_per_m": 0.1, "outer_atoms_move_out_from_slab_middle_A": {"O": -1.88}, "moment_within_spheres_of_topmost_atoms_μB": {"V": 0.79}, "their_moment_within_spheres_in_the_crystal_μB": {"V": 0.81}}, "ground_state": {"method": "r²SCAN+U", "program": "dft", "energy_above_hull_meV_per_atom": 47, "magnetic_order": "antiferromagnetic"}, "notes_on_the_results": {"notes": ["Relaxing moves O atoms by up to 2.2 Å, so the values are of a face that has rearranged, and may no longer end as it was cut.", "In HSE06 the crystal and the slab may have their open shells in different states, so its band edges are less sure.", "The surface stress isn't converged with thickness: a thinner slab gives 0.4 N/m.", "In the slab's middle, the orbitals that have a U started from the crystal's own filling. Near its faces they went on from a thinner slab's, which had started from that too. The free atoms were slightly shaken. Some or all of the outer V ions ended in another filling than the crystal's. The outer ions' other fillings weren't searched, and one may lie lower."]}, "run_times": {"this_property": ["The learned potential PET-OMat, first guess at the structure, which DFT may not use (20 atoms): 10 s on 4 vCPUs (Intel Xeon).", "The learned potential PET-OMat, screening and relaxations of candidate slabs, 4 runs: from 2.4 min (at most 96 atoms, 1 face) to 17 min (at most 200 atoms, 5 faces) on 16 vCPUs, summing to 28 min.", "r²SCAN+U relaxation in a fixed cell, 8 runs (spin-polarised): from 47 s (20 atoms, 63 k-points, 7 steps) to 11 min (100 atoms, 8 k-points, cell with vacuum, 8 steps) on 16 vCPUs (Intel Xeon), summing to 33 min.", "r²SCAN+U single point, 10 runs (spin-polarised): from 9 s (20 atoms, 60 k-points) to 3.4 min (100 atoms, 10 k-points, cell with vacuum) on 16 vCPUs (Intel Xeon), summing to 12 min.", "r²SCAN+U single point with band energies, 3 runs (spin-polarised): from 9 s (20 atoms, 45 k-points, bands at 1 k-point) to 7.1 min (100 atoms, 10 k-points, bands at 22 k-points, cell with vacuum) on 16 vCPUs (Intel Xeon), summing to 11 min.", "HSE06 single point with band energies (20 atoms, 45 k-points, bands at 7 k-points, spin-polarised): 1.7 min on 16 vCPUs (Intel Xeon).", "HSE06 single point, 2 runs (6 k-points, spin-polarised, cell with vacuum): 19 min (40 atoms) and 2.8 h (60 atoms) on 16 vCPUs (Intel Xeon).", "Together these used 73 vCPU-hours.", "These runs were for 3 cuts of its faces together."]}}